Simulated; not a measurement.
{"formula": "Rb2Y2SnO6", "space_group": "C2/m", "property": "spin–orbit splittings at the band edges", "method": {"name": "r²SCAN with spin–orbit coupling", "program": "dft", "known_error": "In our tests on 11 semiconductors with no atom heavier than tellurium, r²SCAN's split-off energies were typically 5% under the measured ones (in Carrier and Wei, arXiv:cond-mat/0403409), while its gaps are usually too narrow, and its spin splittings have had only one test against measurement (Sakano et al., arXiv:1205.3005)."}, "notes": ["The bands, and so the gap, were made self-consistent with spin–orbit coupling, with no atom moved.", "The crystal has an inversion, which with time reversal keeps every level twofold, so no band's spins are split.", "Coordinates of k are in the reciprocal axes of the conventional cell.", "The remaining notes are on the crystal's structure and ground state.", "The gap in r²SCAN is typically 20 to 30% too narrow, by our tests."], "structure": {"cell": {"a": 5.855, "b": 10.071, "c": 6.883, "beta": 105.94}, "sites": [["Rb", "4g", 0, 0.1662, 0], ["Y", "4h", 0, 0.3346, 0.5], ["Sn", "2c", 0, 0, 0.5], ["O", "4i", 0.2523, 0, 0.3354], ["O", "8j", 0.2074, 0.158, 0.6646]], "relaxed_in": "r²SCAN", "starting_structure": "a calculated one from the Alexandria database"}, "values": {"r²SCAN_gap_without_the_coupling_eV": 3.74, "r²SCAN_gap_with_the_coupling_eV": 3.74, "valence_top_at": "zone-boundary point k = (0, 1, 0)", "conduction_bottom_at": "Γ", "valence_spin_splitting_meV": 0, "valence_spin_splitting_coefficient_α_eV_Å": 0, "conduction_spin_splitting_meV": 0, "conduction_spin_splitting_coefficient_α_eV_Å": 0}, "ground_state": {"method": "r²SCAN", "program": "dft", "energy_above_hull_meV_per_atom": 54, "magnetic_order": "none"}, "notes_on_the_results": {"notes": ["Without the coupling, neither edge is a threefold level that lies clear of the other bands, so no split-off energy is given."]}, "run_times": {"this_property": ["r²SCAN+SOC single point with band energies (11 atoms, 48 k-points, with a search for the band edges over many further k-points): 11 s on 16 vCPUs (Intel Xeon)."]}}